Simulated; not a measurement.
{"formula": "NbCoRh2", "space_group": "P4/mmm", "property": "magnetic ground state among collinear orders", "method": {"name": "r²SCAN", "program": "dft", "known_error": "On metals of V to Ni other than oxides and halides in our tests, it told rightly whether a magnet has a net moment or is an antiferromagnet in 82 of 96, made strong magnets' net moments 14% too large on average, and gave moments to 13 of 22 that have no magnetic order. Its competing phases and elements may have used any of our builds. Put on one zero, their energies agreed within 0.13 meV per atom in nine of ten, but about one magnetic run in fifty ended in another state."}, "notes": ["The moments are spins alone, and a site's is that within a sphere whose radius is about 0.4 of its atom's shortest bond.", "r²SCAN puts the magnetic metals Cr, Fe and Co too low in energy beside many of their compounds, so one that has been made can seem unstable, most of all where that element is among its competing phases.", "Plain r²SCAN's moments in the antiferromagnetic metals that we tested were about right where the measured ones are large, but 1 to 2 μB too high where those are about 2 μB or less. Plain r²SCAN also gives moments, small or large, to many metals that have no magnetic order."], "caution": "Some of these results are doubtful; see the notes after them.", "structure": {"cell": {"a": 3.86, "c": 3.725}, "sites": [["Nb", "1a", 0, 0, 0], ["Co", "1c", 0.5, 0.5, 0], ["Rh", "2e", 0, 0.5, 0.5]], "relaxed_in": "r²SCAN", "starting_structure": "a calculated one from the Alexandria database"}, "values": {"magnetic_order": "antiferromagnetic", "kind_of_order_is_decided_in_this_method": false, "net_moment_μB_per_formula_unit": 0.0, "site_moments_μB": {"Nb": [0.24, -0.24, 0.0], "Co": [1.65, -1.65], "Rh": [0.15, -0.15, 0.12, -0.12, 0.0]}, "list_of_orders": [{"order": "the ground state's order (spins opposed in none of the Co–Co pairs at 3.73 Å and 1/4 at 3.86 Å)", "energy_meV_per_magnetic_atom": -5.0}, {"order": "parallel spins", "energy_meV_per_magnetic_atom": 0}, {"order": "spins opposed in none of the Co–Co pairs at 3.73 Å and all at 3.86 Å", "energy_meV_per_magnetic_atom": 8.7}, {"order": "spins opposed in none of the Co–Co pairs at 3.73 Å and half at 3.86 Å", "energy_meV_per_magnetic_atom": 23}, {"order": "spins opposed in all of the Co–Co pairs at 3.73 Å and half at 3.86 Å", "energy_meV_per_magnetic_atom": 36}]}, "ground_state": {"method": "r²SCAN", "program": "dft", "energy_above_hull_meV_per_atom": 14}, "notes_on_the_results": {"notes": ["By their coarse meshes of k-points, the list's energies can be several meV off.", "The magnetic order is undecided, since the lowest states are too close to rank with confidence. One of them has a net moment of 1.6 μB per formula unit, and the values are for another. Spins are parallel out to 3.73 Å, and opposed in 1/4 of the Co–Co pairs at 3.86 Å and in 1/4 at 5.36 Å. The spins form (100) layers 3.9 Å apart, two up and two down.", "This is the lowest state found from eight collinear starts. The list's distances and energies, per Co, are from rougher runs with fewer k-points, on the structure relaxed from parallel spins. With the two compared states relaxed and with the full k-points, this state lies 2.7 meV per Co below parallel spins. The list leaves out further states, from +50 up.", "In its magnetic order, a distortion strains the crystal by up to 0.4%, which is averaged out in the structure that is given."]}}